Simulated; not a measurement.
{"formula": "Ca2AuZn2As3", "space_group": "P6_3/mmc", "property": "orbital make-up of the electronic states", "method": {"name": "r²SCAN, with Löwdin's projections of the states", "program": "our DFT code", "known_error": "In our tests on 61 crystals, our DFT code and VASP agreed within 0.05 eV on a centre and 1 point on a share nine times in ten, but another choice of orbitals often changes a share by 10 to 60% of itself, and typically moves a centre by 0.1 eV, or by 0.3 for an early metal's d and 0.7 for a metal's p."}, "notes": ["Our DFT code projects the states on free atoms' orbitals, made orthogonal by Löwdin's method, and our own script averages over energy, so counts and shares are approximate.", "A shell's centre is the mean energy of the middle 80% of its filled states, over all its element's atoms, and its marks are the means around their 10% and 90% points. Its count includes its share of the bonds, so a formally empty shell has one too.", "In our tests against measurement (in arXiv:1505.05245 and arXiv:2007.11150), r²SCAN put the d states of Zn and Cd 1.6 to 3.2 eV too high.", "Energies are from the Fermi level, and states are counted down to −12 eV, or −17 for Zn 3d, As 4s and As 4p. A shell may have gaps between its marks, so its centre is a mean and needn't be a level. Weight in a distant band can pull a mark far out, and the centre too.", "Densities of states are of both spins, and are converged to about 5%, except beside narrow peaks and in dips. Those at the Fermi level are averaged over about 0.1 eV, so beside a steep edge they take in its tail.", "The rest of the states lies in shells that aren't named, such as most elements' outer s, or in no orbital, as between the atoms. Most metals' empty p shells aren't projected on, so their neighbours' counts and shares take in part of that weight.", "The empty d shell of Ca is projected on for the shares, and not for the counts.", "The d shell of Ca is wide enough to take in part of the neighbours' states, so its weight at the Fermi level can be too high.", "These states are calculated without spin–orbit coupling, which would split Au 5d."], "caution": "The crystal's structure or ground state is in some doubt; see the notes after the results.", "values": {"filled_shells": {"Au 5d": {"electrons_per_atom": 9.5, "centre_eV": -5.73, "lower_mark_eV": -7.0, "upper_mark_eV": -3.8}, "Zn 3d": {"electrons_per_atom": 10.0, "centre_eV": -8.16, "lower_mark_eV": -8.3, "upper_mark_eV": -7.9}, "As 4s": {"electrons_per_atom": 1.8, "centre_eV": -11.82, "lower_mark_eV": -12.7, "upper_mark_eV": -7.0}, "As 4p": {"electrons_per_atom": 4.7, "centre_eV": -3.55, "lower_mark_eV": -6.7, "upper_mark_eV": -1.7}}, "states_at_the_fermi_level_per_eV_per_atom": 0.029, "mean_states_per_eV_per_atom_in_ranges_from_the_fermi_level": {"−1.5 to 0 eV": 0.083, "−0.3 to 0 eV": 0.034, "0 to 0.3 eV": 0.042, "0 to 1.5 eV": 0.3}, "shares_at_the_fermi_level_percent": {"As 4p": 31, "Ca 3d": 15, "Au 5d": 8, "As 4s": 7, "the rest": 38}, "states_at_the_fermi_level_per_eV_per_atom_of_its_element": {"Ca 3d": 0.018, "Au 5d": 0.019, "Zn 3d": 0.0, "As 4s": 0.006, "As 4p": 0.024}}, "structure": {"cell": {"a": 4.289, "c": 21.811}, "sites": [["Ca", "4e", 0, 0, 0.1572], ["Au", "2c", "1/3", "2/3", 0.25], ["Zn", "4f", "1/3", "2/3", 0.5422], ["As", "2d", "1/3", "2/3", 0.75], ["As", "4f", "1/3", "2/3", 0.0754]], "relaxed_in": "r²SCAN", "starting_structure": "a calculated one, made by putting other elements into a structure from the Materials Project or the Crystallography Open Database and relaxing it with the learned potential PET-OMat"}, "ground_state": {"method": "r²SCAN", "program": "our DFT code", "energy_above_hull_meV_per_atom": 23, "magnetic_order": "none"}, "notes_on_the_results": {"notes": ["Within 1.5 eV of the Fermi level the density of states, per eV and atom and averaged over about 0.1 eV, is highest (0.54) at +0.85 eV. Within 1.5 eV of the Fermi level it is lowest (0.029) at the Fermi level.", "The remaining notes are on the crystal's structure and ground state.", "The ground state's bands, in r²SCAN, touch or overlap only slightly, and that functional can close a real gap."]}, "run_times": {"this_property": ["Our DFT code, r²SCAN single point with density of states, 2 runs (16 atoms, 300 k-points, 972-point k-mesh for the density of states): 22 s each on 16 vCPUs (AMD EPYC).", "Of these, the runs added for the analysis of the shells (methods run: r²SCAN) used 5.9 vCPU-minutes.", "Of these, the runs added for the analysis of the Fermi level (methods run: r²SCAN) used 5.9 vCPU-minutes.", "A calculation may also rest on runs that weren't added for it."]}}